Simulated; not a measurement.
{"formula": "MgIn4GeSe8", "space_group": "R3m", "property": "plasma frequency and Fermi velocity", "method": {"name": "r²SCAN+rVV10", "program": "The DFT code and BoltzTraP2 26.3.1", "known_error": "In our tests on 28 metals, its plasma frequencies missed the measured ones by 13% in the median and were mostly too high, most of all in the magnets Fe and FeSn, at 1.7 and 2.6 times the measured."}, "notes": ["BoltzTraP2 interpolated the bands from 189 irreducible k-points. The sums over the Fermi surface are at 300 K, without spin–orbit coupling. The plasma frequency is Drude's, unscreened. All electrons are taken to have one mean free path λ, which isn't calculated. Correlations that make electrons heavier are left out."], "caution": "Some of these results are doubtful; see the notes after them.", "structure": {"cell": {"a": 8.076, "c": 19.335}, "sites": [["Mg", "3a", 0, 0, 0], ["In", "3a", 0, 0, 0.2367], ["In", "9b", 0.1701, 0.8299, 0.4534], ["Ge", "3a", 0, 0, 0.6272], ["Se", "3a", 0, 0, 0.3763], ["Se", "3a", 0, 0, 0.866], ["Se", "9b", 0.1592, 0.8408, 0.7086], ["Se", "9b", 0.179, 0.821, 0.2022]], "relaxed_in": "r²SCAN+rVV10", "starting_structure": "a calculated one from the Alexandria database"}, "values": {"plasma_frequency_eV": 0.86, "rms_fermi_velocity_1e5_m_per_s": 2.86, "resistivity_times_mean_free_path_1e-16_ohm_m2": 284, "lowest_plasma_frequency_eV": 0.84, "highest_plasma_frequency_eV": 0.9, "resistivity_times_mean_free_path_along_best_axis_1e-16_ohm_m2": 282, "resistivity_times_mean_free_path_along_worst_axis_1e-16_ohm_m2": 285}, "ground_state": {"method": "r²SCAN+rVV10", "program": "dft", "energy_above_hull_meV_per_atom": 54, "magnetic_order": "none"}, "notes_on_the_results": {"notes": ["The plasma frequency is 0.84 eV in the ab plane and 0.90 along c, with a root mean square of 0.86. On their own k-mesh, these sums have 0.090 states per eV and atom at the Fermi level.", "The resistivity times λ is 285 × 10⁻¹⁶ Ω m² in the ab plane and 282 along c, with a harmonic mean of 284.", "In this method it has few carriers, whose number rests on a slight overlap of the bands, so these figures are only rough."]}, "run_times": {"this_property": ["r²SCAN+rVV10 single point with band energies, 5 runs (14 atoms, 5×5×5 k-mesh): from 13 s (bands at 32 k-points) to 59 s (bands at 320 k-points) on 16 vCPUs (AMD EPYC), summing to 2.9 min.", "BoltzTraP2, band interpolation and Boltzmann transport, 3 runs (14 atoms, 4 bands): from 2 s (32 irreducible k-points) to 3 s (189 irreducible k-points) on 4 vCPUs (AMD EPYC), summing to 7 s.", "Together these used 47 vCPU-minutes."]}}